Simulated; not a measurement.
{"formula": "AgBrCl6", "space_group": "P-1", "property": "orbital make-up of the electronic states", "method": {"name": "r²SCAN+rVV10, with Löwdin's projections of the states", "program": "our DFT code", "known_error": "In our tests on 61 crystals, our DFT code and VASP agreed within 0.05 eV on a centre and 1 point on a share nine times in ten, but another choice of orbitals often changes a share by 10 to 60% of itself, and typically moves a centre by 0.1 eV, or by 0.3 for an early metal's d and 0.7 for a metal's p."}, "notes": ["Our DFT code projects the states on free atoms' orbitals, made orthogonal by Löwdin's method, and our own script averages over energy, so counts and shares are approximate.", "A shell's centre is the mean energy of the middle 80% of its filled states, over all its element's atoms, and its marks are the means around their 10% and 90% points. Its count includes its share of the bonds, so a formally empty shell has one too.", "Energies are from the valence-band top, and states are counted down to −12 eV, or −17 for Br 4p and Cl 3p. A shell may have gaps between its marks, so its centre is a mean and needn't be a level. Weight in a distant band can pull a mark far out, and the centre too.", "The shares of the highest filled and the lowest empty state are means over any states that are degenerate with them. Those within 0.3 eV can differ, since a flatter band nearby can outweigh that state.", "The rest of the states lies in shells that aren't named, such as most elements' outer s, or in no orbital, as between the atoms. Most metals' empty p shells aren't projected on, so their neighbours' counts and shares take in part of that weight.", "These states are calculated without spin–orbit coupling, which would split Br 4p.", "The remaining notes are on the crystal's structure and ground state.", "r²SCAN+rVV10 puts Cu's and Ag's filled d levels too high, so such a compound's gap is typically 1 to 2 eV too narrow, and can close."], "caution": "The crystal's structure or ground state is in some doubt; see the notes after the results.", "values": {"filled_shells": {"Ag 4d": {"electrons_per_atom": 9.8, "centre_eV": -2.24, "lower_mark_eV": -3.9, "upper_mark_eV": -0.7}, "Br 4p": {"electrons_per_atom": 4.3, "centre_eV": null, "lower_mark_eV": null, "upper_mark_eV": -1.2}, "Cl 3p": {"electrons_per_atom": 5.2, "centre_eV": -2.46, "lower_mark_eV": -5.4, "upper_mark_eV": -0.7}}, "shares_within_0.3_eV_of_the_valence_band_top_percent": {"Cl 3p": 59, "Ag 4d": 33, "Br 4p": 6, "the rest": 2}, "shares_within_0.3_eV_of_the_conduction_band_bottom_percent": {"Cl 3p": 50, "Br 4p": 41, "Ag 4d": 3, "the rest": 6}, "shares_of_the_highest_filled_state_percent": {"Cl 3p": 60, "Ag 4d": 34, "Br 4p": 5, "the rest": 1}, "shares_of_the_lowest_empty_state_percent": {"Cl 3p": 49, "Br 4p": 45, "the rest": 6}}, "structure": {"cell": {"a": 3.949, "b": 7.937, "c": 6.817, "alpha": 100.22, "beta": 86.48, "gamma": 75.19}, "sites": [["Ag", "1a", 0, 0, 0], ["Br", "1c", 0, 0.5, 0], ["Cl", "2i", 0.0451, 0.8856, 0.556], ["Cl", "2i", 0.3923, 0.1943, 0.9157], ["Cl", "2i", 0.2483, 0.5554, 0.7002]], "relaxed_in": "r²SCAN+rVV10", "starting_structure": "a calculated one from the Alexandria database"}, "ground_state": {"method": "r²SCAN+rVV10", "program": "our DFT code", "energy_above_hull_meV_per_atom": 85, "magnetic_order": "none"}, "notes_on_the_results": {"notes": ["Part of Br 4p lies far down, among the s bands, which pull its lower mark down to −8.8 eV, and can pull its centre too, which comes out at −4.58 eV, so neither is given as a value.", "The remaining notes are on the crystal's structure and ground state.", "The crystal's relaxation moved far from the starting structure.", "The crystal's strongest bonds, judged by their lengths, formed chains before its relaxation, and now form a three-dimensional network."]}, "run_times": {"this_property": ["Our DFT code, r²SCAN+rVV10 single point with density of states (8 atoms, 160 k-points, 1,080-point k-mesh for the density of states): 49 s on 16 vCPUs (Intel Xeon)."]}}